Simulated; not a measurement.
{"formula": "Bi2CdS4", "space_group": "C2/m", "property": "relaxed structure and ground state", "method": {"name": "LAK", "program": "VASP 6.6.1", "in_general": "The crystal is relaxed with density functional theory in VASP, a plane-wave PAW code, using LAK, a meta-GGA functional, with spin. DFT starts from a learned potential's guess (PET-MAD or PET-OMat) where that lies near the starting structure, and from the starting structure too where the guess goes far. A few collinear magnetic orders are tried wherever a moment survives, and the relaxation keeps the starting symmetry unless such an order lowers it. All this is at 0 K, for perfectly ordered crystals, without zero-point energy, spin–orbit coupling, a Hubbard U or long-range dispersion forces. VASP gives the energies, forces and stresses, and our own optimiser moves the atoms and the cell, with the stress corrected for the finite cutoff.", "caveats": ["Spin–orbit coupling, which is left out, may narrow this gap. In our tests on 266 insulators with bismuth, pooled over methods from PBE and r²SCAN to hybrids and G₀W₀, it took 0.45 eV off the gap in the median, and up to 1.7."]}, "structure": {"cell": {"a": 13.421, "b": 4.056, "c": 15.342, "beta": 115.5}, "sites": [["Bi", "4i", 0.223, 0, 0.37], ["Bi", "4i", 0.3529, 0, 0.1348], ["Cd", "2a", 0, 0, 0], ["Cd", "2c", 0, 0, 0.5], ["S", "4i", 0.0017, 0, 0.1729], ["S", "4i", 0.1745, 0, 0.6781], ["S", "4i", 0.3386, 0, 0.9597], ["S", "4i", 0.387, 0, 0.5461]], "relaxed_in": "LAK", "starting_structure": "a calculated one from the Open Quantum Materials Database", "before_relaxation": {"space_group": "C2/m", "cell": {"a": 13.383, "b": 4.022, "c": 14.665, "beta": 116.51}, "sites": [["Bi", "4i", 0.2178, 0, 0.3686], ["Bi", "4i", 0.3482, 0, 0.1395], ["Cd", "2a", 0, 0, 0], ["Cd", "2c", 0, 0, 0.5], ["S", "4i", 0.0026, 0, 0.1753], ["S", "4i", 0.1722, 0, 0.6798], ["S", "4i", 0.332, 0, 0.9537], ["S", "4i", 0.389, 0, 0.5576]]}}, "values": {"volume_Å3_per_atom": 26.92, "density_g_per_cm3": 5.8, "formation_energy_eV_per_atom": -0.538, "band_gap_eV": 2.06, "least_direct_gap_eV": 2.2, "magnetic_order": "none"}, "notes_on_the_results": {"notes": ["Relaxed Bi₂CdS₄: space group C2/m, 14 atoms in the primitive cell, 26.92 Å³ per atom, 5.80 g/cm³", "Neighbours: Bi1 has 6 S (3 at 2.65 to 2.72 and 3 at 3.10 to 3.20 Å). Bi2 has 5 S (1 at 2.61, 2 at 2.73 and 2 at 3.10 Å) [2 more S at 3.66 Å]. Cd1 and Cd2 have 6 S at 2.64 to 2.83 Å [CdS₆ octahedron, angles 84 to 96°]. S1 has 1 Cd at 2.64 Å and 3 Bi (2 at 2.73 and 1 at 3.20 Å). S2 has 2 Bi at 2.72 Å and 1 Cd at 2.73 Å. S3 and S4 have 3 Bi (1 at 2.61 to 2.65 and 2 at 3.10 Å) and 2 Cd at 2.80 to 2.83 Å. The shortest Bi–Cd distance is 3.94 Å.", "The strongest bonds, judged by their lengths, form chains, and the shortest contact between those is Bi–S at 3.10 Å.", "Formation energy: −0.538 eV per atom, from rhombohedral Bi (space group R-3m), hcp Cd (space group P6_3/mmc) and orthorhombic S₈ (space group Fddd).", "Magnetism: no moments survive from a start with parallel spins.", "Band gap (LAK): 2.06 eV, indirect, from a point near k = (0, 0.16, 0.47) to a point near k = (0.67, 0, 0). The least direct gap is 2.20 eV, at a point near k = (0.56, 0, 0). Spin–orbit coupling, which is left out, may narrow this gap. In our tests on 266 insulators with bismuth, pooled over methods from PBE and r²SCAN to hybrids and G₀W₀, it took 0.45 eV off the gap in the median, and up to 1.7. Here k is in the reciprocal axes of the conventional cell."]}, "run_times": {"this_calculation": ["The learned potential PET-MAD, first guess at the structure, which DFT may not use (14 atoms): 14 s on 4 vCPUs (AMD EPYC).", "VASP, LAK single point (14 atoms, 25 k-points, spin-polarised, light settings): 5.0 min on 4 vCPUs (AMD EPYC).", "The learned potential PET-OMat, finite-difference Hessian to precondition DFT's relaxation, 2 runs (14 atoms): 9 to 10 s each on 4 vCPUs.", "VASP, LAK relaxation, 2 runs (14 atoms): 5.0 min (64 k-points, 3 steps) and 5.7 min (25 k-points, 6 steps) on 16 vCPUs (Intel Xeon).", "VASP, LAK single point with band energies (14 atoms, 36 k-points, bands at 139 k-points): 9.4 min on 16 vCPUs (Intel Xeon).", "Together these used 5.7 vCPU-hours."]}}